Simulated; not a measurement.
{"formula": "Ba3YSn2O9", "space_group": "P-3m1", "property": "band gap", "method": {"name": "HSE06, without phonons or spin–orbit coupling", "program": "dft", "known_error": "In our tests HSE06 and r²SCAN disagreed on which magnets are half-metals, as on Co₂MnSi and Co₂FeSi, and we have no test of one spin's gap against measurement."}, "notes": ["HSE06 exaggerates a metal's splitting of the spins, and can make a half-metal of one that really has no such gap, or no moments.", "The calculation keeps the crystal's symmetry, so it could miss a gap that needs orbitals or charges to order, or atoms to pair.", "The remaining notes are on the crystal's structure and ground state.", "r²SCAN can give a metal moments that are too large, or that the real one lacks, and can choose the wrong order."], "caution": "The crystal's structure or ground state is in some doubt; see the notes after the results.", "structure": {"cell": {"a": 5.97, "c": 7.335}, "sites": [["Ba", "1a", 0, 0, 0], ["Ba", "2d", "1/3", "2/3", 0.3319], ["Y", "1b", 0, 0, 0.5], ["Sn", "2d", "1/3", "2/3", 0.8382], ["O", "3e", 0.5, 0, 0], ["O", "6i", 0.1726, 0.8274, 0.6781]], "relaxed_in": "r²SCAN", "starting_structure": "a calculated one from the Alexandria database"}, "values": {"band_gap_eV": 0.0, "gap_of_one_spin_eV": 4.7, "sizes_of_the_largest_moments_within_atomic_spheres_μB": {"O": 0.14}}, "ground_state": {"method": "r²SCAN", "program": "dft", "energy_above_hull_meV_per_atom": 37, "band_gap_eV": 0.0, "band_gap_with_spin_orbit_eV": 0.0, "magnetic_order": "ferromagnetic", "kind_of_order_is_decided_in_this_method": false}, "notes_on_the_results": {"notes": ["It is a half-metal in HSE06: the majority spin has a gap of 4.70 eV, with the Fermi level about 0.4 eV above the gap's lower edge.", "In r²SCAN it is a half-metal too.", "The remaining notes are on the crystal's structure and ground state.", "The magnetic order is undecided, since the lowest states are too close to rank with confidence.", "The ground state's Fermi level lies about 0.2 eV below a gap of about 3.4 eV, with 1 hole between them for every 15 atoms. The crystal's carriers and moments are those of holes in its anions' p bands. A functional without exact exchange spreads such holes too far, and so can a hybrid on the same symmetric structure. A real crystal would probably trap them, on single anions or in bonds between two, and not be a magnetic metal."]}, "run_times": {"this_property": ["HSE06 single point with band energies (15 atoms, 100 k-points, bands at 7 k-points, spin-polarised): 1.9 min on 16 vCPUs (AMD EPYC)."]}}